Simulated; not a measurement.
{"formula": "La3ScO6", "space_group": "R-3", "property": "elastic stiffness", "method": {"name": "r²SCAN, from the stresses under strains of about 1% with the atoms relaxed, at 0 K", "program": "dft", "known_error": "In our tests of r²SCAN on semiconductors and insulators without moments, the bulk modulus was typically 6% from the measured one (167 crystals), and the shear modulus 4%, mostly too high (57)."}, "notes": ["The constants are the independent ones, in Voigt's notation, with x along a and y in the plane of a and b.", "The first three moduli are a polycrystal's, as Hill's means of Reuss's and Voigt's bounds, and they give the sound speeds and the Debye temperature. The hydrostatic bulk modulus is a single crystal's, in the limit of zero pressure. The minimum conductivity is Cahill's estimate of what vibrations alone would carry in the same solid fully disordered, at high temperature, and isn't the crystal's.", "An elastically stable crystal can still have unstable vibrations.", "The remaining notes are on the crystal's structure and ground state.", "The gap in r²SCAN is typically 20 to 30% too narrow, by our tests."], "caution": "The crystal's structure or ground state is in some doubt; see the notes after the results.", "structure": {"cell": {"a": 10.007, "c": 11.429}, "sites": [["La", "18f", 0.0406, 0.2668, 0.2045], ["Sc", "3a", 0, 0, 0], ["Sc", "3b", 0, 0, 0.5], ["O", "18f", 0.0272, 0.1815, 0.8865], ["O", "18f", 0.0308, 0.2025, 0.4056]], "relaxed_in": "r²SCAN", "starting_structure": "a calculated one from the Materials Project"}, "values": {"bulk_modulus_GPa": 130, "shear_modulus_GPa": 45.1, "young_modulus_GPa": 121, "poisson_ratio": 0.34, "elastically_stable": true, "elastic_constants_GPa": {"C11": 212, "C12": 92.8, "C13": 104, "C33": 153, "C44": 41.5, "C14": -2.7, "C15": 7.3}, "density_g_per_cm3": 5.61, "hydrostatic_bulk_modulus_GPa": 128, "bulk_modulus_bounds_GPa": [128, 131], "shear_modulus_bounds_GPa": [43.3, 47.0], "universal_anisotropy_index": 0.44, "bulk_over_shear_modulus": 2.87, "young_moduli_along_x_y_z_GPa": [136, 136, 81.3], "linear_compressibilities_along_x_y_z_per_TPa": [1.95, 1.95, 3.89], "longitudinal_sound_speed_km_per_s": 5.82, "transverse_sound_speed_km_per_s": 2.84, "mean_sound_speed_km_per_s": 3.19, "debye_temperature_K": 373, "minimum_lattice_thermal_conductivity_W_per_m_K": 0.99}, "ground_state": {"method": "r²SCAN", "program": "dft", "energy_above_hull_meV_per_atom": 44, "magnetic_order": "none"}, "notes_on_the_results": {"notes": ["The remaining notes are on the crystal's structure and ground state.", "Learned potentials relaxed some other structures of this formula and put them higher, and DFT didn't calculate them, so one may still be lower."]}, "run_times": {"this_property": ["r²SCAN relaxation in a fixed cell for the elastic constants, 5 runs (20 atoms, 54 k-points): from 46 s (4 steps) to 2.1 min (5 steps) on 4 vCPUs, summing to 5.9 min."]}}